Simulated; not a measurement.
{"formula": "Tl3AsS4", "space_group": "Pnma", "property": "relaxed structure and ground state", "method": {"name": "vdW-DF2", "program": "VASP 6.6.1", "in_general": "The crystal is relaxed with density functional theory in VASP, a plane-wave PAW code, using vdW-DF2, a nonlocal van der Waals functional, with spin. DFT starts from a learned potential's guess (PET-MAD or PET-OMat) where that lies near the starting structure, and from the starting structure too where the guess goes far. A few collinear magnetic orders are tried wherever a moment survives, and the relaxation keeps the starting symmetry unless such an order lowers it. All this is at 0 K, for perfectly ordered crystals, without zero-point energy, spin–orbit coupling or a Hubbard U. VASP gives the energies, forces and stresses, and our own optimiser moves the atoms and the cell, with the stress corrected for the finite cutoff.", "caveats": ["Spin–orbit coupling, which is left out, may narrow this gap. In our tests on 202 insulators with thallium, pooled over methods from PBE and r²SCAN to hybrids and G₀W₀, it took 0.15 eV off the gap in the median, and up to 1.0."]}, "values": {"volume_Å3_per_atom": 32.02, "density_g_per_cm3": 5.29, "formation_energy_eV_per_atom": -0.394, "band_gap_eV": 1.47, "least_direct_gap_eV": 1.54, "magnetic_order": "none"}, "structure": {"cell": {"a": 9.384, "b": 11.407, "c": 9.573}, "sites": [["Tl", "4c", 0.1154, 0.25, 0.1009], ["Tl", "8d", 0.0695, 0.5522, 0.3045], ["As", "4c", 0.2222, 0.25, 0.5222], ["S", "4c", 0.1894, 0.25, 0.7568], ["S", "4c", 0.5062, 0.25, 0.0782], ["S", "8d", 0.1537, 0.5885, 0.9655]], "relaxed_in": "vdW-DF2", "starting_structure": "a measured one from the Crystallography Open Database", "before_relaxation": {"space_group": "Pnma", "cell": {"a": 8.894, "b": 10.855, "c": 9.079}, "sites": [["Tl", "4c", 0.1163, 0.25, 0.1094], ["Tl", "8d", 0.0612, 0.5494, 0.3042], ["As", "4c", 0.2193, 0.25, 0.5256], ["S", "4c", 0.194, 0.25, 0.7662], ["S", "4c", 0.496, 0.25, 0.068], ["S", "8d", 0.1557, 0.5869, 0.9646]]}}, "measured": ["Measured at an unlisted temperature: a = 8.894 Å, b = 10.855 Å and c = 9.079 Å (Wilson et al., American Mineralogist 78, 1096, 1993; COD 9001566). The relaxed volume is 16.9% larger. In the measured cell, the relaxed fractional coordinates put every atom within 0.13 Å of its measured place."], "notes_on_the_results": {"notes": ["Relaxed Tl₃AsS₄: space group Pnma, 32 atoms in the primitive cell, 32.02 Å³ per atom, 5.29 g/cm³", "Neighbours: Tl1 has 5 S at 3.19 to 3.67 Å [2 more S at 4.09 Å]. Tl2 has 7 S at 3.23 to 3.69 Å. As has 4 S (1 at 2.24, 2 at 2.25 and 1 at 2.27 Å) [AsS₄ tetrahedron]. S1 has 1 As at 2.27 Å and 5 Tl (2 at 3.23 and 3 at 3.37 Å). S2 has 1 As at 2.24 Å and 6 Tl (1 at 3.24, 2 at 3.53 and 3 at 3.67 Å). S3 has 1 As at 2.25 Å and 4 Tl at 3.19 to 3.69 Å. The shortest Tl–As distance is 3.87 Å and Tl–Tl 3.98 Å.", "Formation energy: −0.394 eV per atom, from hcp Tl (space group P6_3/mmc), grey As (space group R-3m) and orthorhombic S₈ (space group Fddd).", "Magnetism: no moments survive from a start with parallel spins.", "Band gap (vdW-DF2): 1.47 eV, indirect, from the zone-boundary point k = (0, 0, 0.5) to a point near k = (0.23, 0, 0). The least direct gap is 1.54 eV, at a point near k = (0.17, 0, 0). Spin–orbit coupling, which is left out, may narrow this gap. In our tests on 202 insulators with thallium, pooled over methods from PBE and r²SCAN to hybrids and G₀W₀, it took 0.15 eV off the gap in the median, and up to 1.0. Here k is in the reciprocal axes of the conventional cell."]}, "run_times": {"this_calculation": ["The learned potential PET-MAD, first guess at the structure, which DFT may not use (32 atoms): 12 s on 4 vCPUs (Intel Xeon).", "VASP, vdW-DF2 single point (32 atoms, 8 k-points, spin-polarised, light settings): 4.9 min on 32 vCPUs (AMD EPYC).", "The learned potential PET-OMat, finite-difference Hessian to precondition DFT's relaxation, 2 runs (32 atoms): 22 to 23 s each on 4 vCPUs (AMD EPYC).", "VASP, vdW-DF2 relaxation, 2 runs (32 atoms): 13 min (24 k-points, 3 steps) and 16 min (8 k-points, 6 steps) on 32 vCPUs (AMD EPYC).", "VASP, vdW-DF2 single point with band energies (32 atoms, 12 k-points, bands at 86 k-points): 23 min on 32 vCPUs (AMD EPYC).", "Together these used 30 vCPU-hours."]}}